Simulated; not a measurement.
{"formula": "C12H14O3", "space_group": "P-1", "property": "refractive index and optical absorption", "method": {"name": "r²SCAN+rVV10 by independent particles, moved to HSE06's gap, without excitons, local fields, phonons or spin–orbit coupling", "program": "dft", "known_error": "In our tests on three crystals of molecules or rare-gas atoms the refractive index was 6 to 9% too high, partly because their relaxed cells are denser than the measured ones."}, "notes": ["The onsets rest on HSE06's gap, which is too narrow in such crystals, and leave out excitons, which lower a real edge and so take back much of that error, or reverse it. In our two tests, that gap lay 0.3 and 0.4 eV above the measured edge of absorption.", "Coordinates of k are in the reciprocal axes of the conventional cell.", "The remaining notes are on the crystal's structure and ground state.", "In a crystal of molecules, the gap in r²SCAN+rVV10 was typically 35 to 45% narrower than by G₀W₀ in our tests."], "structure": {"cell": {"a": 7.099, "b": 7.879, "c": 9.965, "alpha": 72.72, "beta": 71.52, "gamma": 80.31}, "sites": [["C", "2i", 0.0136, 0.0987, 0.3333], ["C", "2i", 0.0199, 0.9435, 0.2694], ["C", "2i", 0.0258, 0.5767, 0.1498], ["C", "2i", 0.1786, 0.9628, 0.757], ["C", "2i", 0.1967, 0.9418, 0.1359], ["C", "2i", 0.2197, 0.4997, 0.0602], ["C", "2i", 0.2212, 0.6121, 0.1543], ["C", "2i", 0.2806, 0.5799, 0.4185], ["C", "2i", 0.3199, 0.6173, 0.2579], ["C", "2i", 0.3271, 0.778, 0.128], ["C", "2i", 0.3635, 0.0594, 0.682], ["C", "2i", 0.4693, 0.5013, 0.3256], ["H", "2i", 0.0047, 0.8166, 0.3526], ["H", "2i", 0.0598, 0.5157, 0.7548], ["H", "2i", 0.0598, 0.3184, 0.91], ["H", "2i", 0.1646, 0.8946, 0.8717], ["H", "2i", 0.1665, 0.4906, 0.4879], ["H", "2i", 0.2612, 0.5558, 0.9424], ["H", "2i", 0.2592, 0.358, 0.096], ["H", "2i", 0.2962, 0.6843, 0.4639], ["H", "2i", 0.369, 0.1304, 0.5687], ["H", "2i", 0.3644, 0.1543, 0.7423], ["H", "2i", 0.3918, 0.4469, 0.6888], ["H", "2i", 0.4658, 0.7968, 0.0408], ["H", "2i", 0.4968, 0.967, 0.683], ["H", "2i", 0.4798, 0.3604, 0.332], ["O", "2i", 0.1212, 0.1534, 0.3798], ["O", "2i", 0.1657, 0.8261, 0.6832], ["O", "2i", 0.2243, 0.0777, 0.0351]], "relaxed_in": "r²SCAN+rVV10", "starting_structure": "a measured one from the Crystallography Open Database"}, "values": {"refractive_index_at_long_wavelengths": 1.63, "electronic_permittivity": 2.66, "refractive_index_at_589_nm": 1.65, "refractive_index_at_589_nm_by_polarisation": {"at 52° from c": 1.61, "at 33° from a": 1.66, "nearly perpendicular to the ac plane": 1.68}, "birefringence_at_long_wavelengths": 0.062, "birefringence_at_589_nm": 0.07, "abbe_number": 49, "onset_of_direct_absorption_at_1_per_μm_eV": 5.32, "onset_above_band_gap_eV": 0.1, "onset_of_direct_absorption_at_10_per_μm_eV": 5.78, "direct_absorption_at_589_nm_per_μm": 0, "efficiency_of_an_ideal_solar_cell_0.5_μm_thick_by_direct_absorption_percent": 0.0}, "ground_state": {"method": "r²SCAN+rVV10", "program": "dft", "energy_above_hull_meV_per_atom": 288, "magnetic_order": "none"}, "notes_on_the_results": {"notes": ["Every transition is moved up by 1.28 eV, which makes the least direct gap 5.30 eV, as in HSE06. The band gap in HSE06 is 5.22 eV, and without phonons nothing is absorbed between the two.", "The transition across r²SCAN+rVV10's least direct gap, at a point near k = (0.24, 0.28, −0.11), is weak: its Kane energy 2|p|²/m is 0.04 eV, as a mean over polarisations. The first transition at that point whose mean Kane energy is 1 eV or more lies 2.54 eV higher.", "Some polarisation reaches 1 per μm at 5.30 eV, and each has done so by 5.80 eV. But they don't all reach it at once until 6.21 eV.", "Up to 12 eV, the mean ε₂, smoothed by 0.1 eV, has peaks of 1.5 at 6.0 eV, 1.5 at 7.8 eV, 1.9 at 8.3 eV and 3.1 at 11.2 eV.", "The remaining notes are on the crystal's structure and ground state.", "Its volume ends 5% smaller than in the measured structure from which it began. The calculation leaves out thermal and zero-point expansion."]}, "run_times": {"this_property": ["HSE06 single point with band energies (58 atoms, 12 k-points, bands at 7 k-points): 25 s on 16 vCPUs (AMD EPYC).", "r²SCAN+rVV10 single point with independent-particle optics (58 atoms, 40 k-points, 210 bands, k·p interpolation between the k-points): 36 s on 16 vCPUs (AMD EPYC).", "r²SCAN+rVV10 single point with independent-particle optics (58 atoms, 40 k-points, 1 k-point for the optics, 84 empty bands): 18 s on 16 vCPUs (AMD EPYC).", "Together these used 21 vCPU-minutes."]}}